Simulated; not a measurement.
{"formula": "Ba3InRu2O9", "space_group": "P6_3/mmc", "property": "surface energy and band edges", "of": {"face": "(1 0 -1 1)", "terminations": ["Ba2O6, with Ru at 0.33 Å beneath it as cut", "BaO, with In at 0.34 Å beneath it as cut"]}, "method": {"name": "r²SCAN on a slab, with HSE06 for the band edges that are marked so", "program": "dft"}, "notes": ["The cut breaks 24.8 Ba–O (2.88 to 3.03 Å), 4.5 In–O (2.14 Å) and 1.1 Ru–O (1.94 Å) bonds per nm², for the two new faces together.", "The slab's two sides differ, so its energy and stress are their means, and any pair of numbers is in the order of the terminations.", "The slab is bare and stoichiometric. A learned potential (PET-OMat) chose its cut and starting positions, from which r²SCAN relaxed it, with its middle held.", "The remaining notes are on the crystal's structure and ground state.", "r²SCAN can choose the wrong magnetic order, or give one to a crystal that really has none."], "caution": "Some of these results are doubtful; see the notes after them.", "values": {"mean_surface_energy_J_per_m2": null, "ionisation_energy_eV": null, "electron_affinity_eV": null}, "structure": {"cell": {"a": 5.855, "c": 14.258}, "sites": [["Ba", "2b", 0, 0, 0.25], ["Ba", "4f", "1/3", "2/3", 0.0926], ["In", "2a", 0, 0, 0], ["Ru", "4f", "1/3", "2/3", 0.6603], ["O", "6h", 0.5117, 0.0234, 0.25], ["O", "12k", 0.1721, 0.3442, 0.5865]], "relaxed_in": "r²SCAN", "starting_structure": "a measured one from the Crystallography Open Database", "slab": {"atoms": 150, "thickness_A": 23.9, "surface_cell": {"a": 5.86, "b": 15.41, "gamma": 79.1}}}, "ground_state": {"method": "r²SCAN", "program": "dft", "energy_above_hull_meV_per_atom": 0, "magnetic_order": "antiferromagnetic"}, "notes_on_the_results": {"notes": ["The slab, or the cell that it's set against, may not have kept the crystal's state of spins and orbitals, since the slab has under a quarter of that cell's gap. So its figures are unreliable, and none is given as a value.", "The remaining notes are on the crystal's structure and ground state.", "Without a U, the gap in r²SCAN of a compound with moments on an open d shell can be several times too narrow.", "The ground state leaves out spin–orbit coupling, which is strong on Ru, and can change or remove the moments, and with them the order and any gap."], "on_the_method": {"known_error": "None applies, since it gives no value."}}, "run_times": {"this_property": ["The learned potential PET-OMat, first guess at the structure, which DFT may not use (30 atoms): 8 s on 4 vCPUs (Intel Xeon).", "The learned potential PET-OMat, screening and relaxations of candidate slabs, 4 runs: from 97 s (at most 96 atoms, 1 face) to 8.4 min (at most 200 atoms, 9 faces) on 16 vCPUs, summing to 16 min.", "r²SCAN single point, 19 runs (spin-polarised): from 18 s (30 atoms, 75 k-points) to 14 min (90 atoms, 40 k-points, cell with vacuum) on 16 vCPUs (AMD EPYC), summing to 78 min.", "r²SCAN single point, 4 runs (150 atoms, 40 k-points, spin-polarised, cell with vacuum): 22 to 30 min each on 32 vCPUs (Intel Xeon), summing to 1.8 h.", "r²SCAN single point, 4 runs (spin-polarised): from 44 s (30 atoms, 16 k-points, cell with vacuum) to 4.5 min (30 atoms, 70 k-points) on 4 vCPUs, summing to 10 min.", "r²SCAN relaxation in a fixed cell, 11 runs (spin-polarised, cell with vacuum): from 34 s (30 atoms, 16 k-points, 6 steps) to 25 min (90 atoms, 21 k-points, 13 steps) on 16 vCPUs, summing to 76 min.", "r²SCAN relaxation in a fixed cell, 2 runs (150 atoms, 21 k-points, spin-polarised, cell with vacuum): 14 min (8 steps) and 21 min (9 steps) on 32 vCPUs (AMD EPYC).", "HSE06 single point with band energies (30 atoms, 32 k-points, bands at 2 k-points, spin-polarised): 2.5 min on 16 vCPUs (AMD EPYC).", "r²SCAN single point with band energies, 2 runs (30 atoms, bands at 1 k-point, spin-polarised): 25 s (32 k-points) and 31 s (50 k-points) on 4 vCPUs (AMD EPYC).", "r²SCAN single point with band energies, 2 runs (120 atoms, bands at 18 k-points, spin-polarised, cell with vacuum): 9.0 min (15 k-points) and 9.8 min (10 k-points) on 16 vCPUs (AMD EPYC).", "HSE06 single point, 3 runs (spin-polarised, cell with vacuum): from 4.5 min (60 atoms, 6 k-points) to 28 min (90 atoms, 8 k-points) on 16 vCPUs (AMD EPYC), summing to 39 min.", "HSE06 single point (90 atoms, 8 k-points, spin-polarised, cell with vacuum): 9.9 min on 32 vCPUs (AMD EPYC).", "HSE06 single point, with its SCF unconverged (90 atoms, 6 k-points, spin-polarised, cell with vacuum): 14 min on 32 vCPUs (AMD EPYC).", "HSE06 single point, unfinished (90 atoms, 6 k-points, spin-polarised, cell with vacuum): 20 h on 32 vCPUs (AMD EPYC).", "Together these used 790 vCPU-hours.", "These runs were for 5 cuts of its faces together."]}}